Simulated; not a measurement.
{"formula": "LiYPt2Ge2", "space_group": "P-3m1", "property": "optical response and colour of a metal", "method": {"name": "r²SCAN", "program": "dft", "known_error": "In our tests on 21 metals, its reflectance near 633 nm missed the measured one by 4 percentage points in the median, but by 19 to 28 in copper, TiN and AuAl₂, and in an earlier test by 38 in VN."}, "notes": ["The spectrum is that of independent particles, without local fields or spin–orbit coupling. The free electrons' damping isn't calculated, but taken as 0.1 eV. The transitions between bands are smeared by 0.1 eV, and their lifetimes, which would smooth peaks and dips, are left out.", "A reflectance is a flat surface's at normal incidence, and the colour is that of its mirror reflection in daylight. They and ε are means over polarisations. The film is free-standing and has that mean ε, and the sunlight is AM1.5G. The sphere is far smaller than the wavelength, and a value for a range is a mean over photon energy.", "The lowest plasmon is taken as the first energy at which ε₁ rises through zero with an ε₂ under 2, or under 5 if that zero is sharp. The strongest peak of energy loss can lie far higher. Over 8 eV ε₁ often grazes zero, so the plasmon can be many eV wide, and another zero could have counted. Its energy hasn't been tested against measurement."], "structure": {"cell": {"a": 4.285, "c": 6.623}, "sites": [["Li", "1a", 0, 0, 0], ["Y", "1b", 0, 0, 0.5], ["Pt", "2d", "1/3", "2/3", 0.2085], ["Ge", "2d", "1/3", "2/3", 0.8038]], "relaxed_in": "r²SCAN", "starting_structure": "a calculated one from the Alexandria database"}, "values": {"unscreened_plasma_energy_of_free_electrons_eV": 5.89, "least_unscreened_plasma_energy_over_polarisations_eV": 4.31, "polarisation_of_plasmon_and_onset": "across c", "lowest_plasmon_eV": 15.88, "interband_onset_eV": null, "reflectance_percent": {"450 nm": 37, "550 nm": 53, "633 nm": 65, "650 nm": 66}, "permittivity_at_633_nm": {"ε1": -6.9, "ε2": 11}, "interband_ε2": {"0.5 eV": 30, "0.75 eV": 29, "1 eV": 21, "1.25 eV": 12, "1.5 eV": 14, "2 eV": 10, "3 eV": 8.2, "5 eV": 8.1}, "plasmonic_quality_−ε1/ε2_at_633_nm": 0.62, "colour_CIELAB": {"L*": 78, "a*": 8, "b*": 18, "C*": 20}, "sunlight_absorbed_by_an_opaque_piece_percent": 38, "daylight_through_a_10_nm_film_percent": 46, "width_of_hyperbolic_range_eV": 0.0, "absorption_of_a_small_sphere_in_water_um2_per_um3": {"400 to 700 nm": 27, "700 to 1350 nm": 5.0}, "mean_interband_ε2_from_800_to_2500_nm": 21}, "ground_state": {"method": "r²SCAN", "program": "dft", "energy_above_hull_meV_per_atom": 8, "magnetic_order": "none"}, "notes_on_the_results": {"notes": ["The free electrons' plasma energy is 5.89 eV (6.5 across c and 4.3 along c). The plasmon is given for light polarised across c, where the crystal conducts best. That polarisation's ε₁ first rises through zero at 2.68 eV, but with an ε₂ of 6.0 that is too damped to count as a plasmon. The lowest zero that is sharp, or has little loss, is the plasmon at 15.88 eV.", "Up to 8 eV, the mean ε₂ of the transitions between bands has a local peak of 9.5 at 4.7 eV. For light polarised across c, the ε₂ of the transitions between bands is already over 1 at 0.3 eV, the lowest energy that is looked at, so no onset is given. A clear window, in which it stays under 1 just above the plasmon, is looked for only where the plasmon lies under 5 eV.", "At 633 nm, by axis, ε is −9.9 + 7.6i across c and −0.92 + 18i along c. Depending on the polarisation, it reflects 71% across c and 53% along c, a contrast of 18 points.", "Between 0.5 and 5 eV, a small sphere of it in water absorbs with its most prominent peak at 2.32 eV, where its cross-section for each volume is 41 μm² per μm³ and ε is −3.4 + 5.0i for the polarisation that absorbs most. By 5 eV that cross-section has risen further, to 55. The sphere's plasmon needs ε₁ near −3.5 and a small ε₂.", "From 4.84 eV to 5.66 eV, ε₁ is negative for one polarisation and positive for another, and that is the widest of several such stretches. But to count as hyperbolic it has to be larger in size than ε₂ in both, and no such range is 0.05 eV wide. Within that stretch it comes nearest at 5.18 eV, where ε is −0.49 + 8.7i across c and 0.36 + 7.2i along c."]}, "run_times": {"this_property": ["r²SCAN single point with independent-particle optics (6 atoms, 700 k-points, 88 bands, k·p interpolation between the k-points): 1.9 min on 4 vCPUs (Intel Xeon)."]}}